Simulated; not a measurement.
{"formula": "NiI2", "space_group": "R-3m", "property": "the electronic and static permittivities, Born charges and optical vibrations at Γ", "method": {"name": "the dielectric response, starting from the crystal as relaxed in revPBE+D3", "program": "our DFT code", "run_in": "revPBE+D3", "as_run": ["Our DFT code calculated the response to a field and the vibrations at Γ by perturbation theory in revPBE+D3, for the relaxed crystal, in its magnetic order."], "by_quantity": ["birefringence: revPBE+D3, of the electrons alone, at long wavelengths; in size", "refractive index: revPBE+D3, of the electrons alone, at long wavelengths"], "in_general": "Perturbation theory gives the electronic permittivity and, except in most magnets, the Born charges. Where it can't take the ground state's functional, another stands in. Harmonic vibrations give the ions' part. Against measurements, r²SCAN's electronic permittivity was typically 5% off (HSE06's 2%), at worst 31% high or 66% low, and the top frequency 3%. Across 120 crystals, r²SCAN's static permittivity was typically 4% off below 20, and 21% above. Our DFT code gives the electrons' response and force constants. A repeat uses VASP. Our own scripts take slopes where runs give only forces or Berry phases, impose symmetry and sum rules, find the modes, and apply Gonze and Lee's formulas.", "caveats": ["In our tests r²SCAN's ε∞ was 7% above measurement in GaAs, but 29% in Cu₂O, whose band edge has d states."]}, "notes": ["Our DFT code calculated the response to a field and the vibrations at Γ by perturbation theory in revPBE+D3, for the relaxed crystal, in its magnetic order."], "caution": "Some of these results are doubtful; see the notes after them.", "structure": {"cell": {"a": 3.886, "c": 18.558}, "sites": [["Ni", "3a", 0, 0, 0], ["I", "6c", 0, 0, 0.2519]], "relaxed_in": "revPBE+D3", "starting_structure": "a calculated one from the Materials Project"}, "values": {"electronic_permittivity": 13.59, "static_permittivity": 14.6, "refractive_index": 3.687, "birefringence": 0.236, "lowest_optical_vibration_at_Γ_in_cm⁻¹": 81, "highest_vibration_at_Γ_without_the_longitudinal_shift_in_cm⁻¹": 171, "highest_vibration_at_Γ_with_the_longitudinal_shift_in_cm⁻¹": 172}, "notes_on_the_results": {"notes": ["Electronic permittivity ε∞, with the ions held: 13.01 in the plane of a and b and 14.77 along c, with a mean of 13.59. Well below the gap and above the vibrations, the mean gives a refractive index of 3.687, and the birefringence is 0.236, with the higher index for a field along c. In revPBE+D3, whose gaps are usually too narrow, the least direct gap is only 0.64 eV, so the index and the figures that follow from it may be too large. In our tests r²SCAN's ε∞ was 7% above measurement in GaAs, but 29% in Cu₂O, whose band edge has d states.", "Born charges in e, as means over directions: Ni +1.33 (principal values +0.69, +1.65 and +1.65), I −0.66 (principal values −0.82, −0.82 and −0.34).", "Static permittivity, with the ions free and the cell held: 14.4 in the plane of a and b and 15.0 along c, with a mean of 14.6. Of the 1.01 that the ions add to the mean, 0.94 comes from the vibration at 157 cm⁻¹ (kinetic energy 81% Ni and 19% I). The polar vibrations' mean frequency, weighted by what each adds and taken over inverse squares, is 157 cm⁻¹.", "Optical vibrations at Γ, without the longitudinal shift, in cm⁻¹: 81 (×2), 135, 157* (×2), 171*. Those marked * are infrared-active. The lowest one's kinetic energy is 100% I, and the highest one's 81% Ni and 19% I. With the field that a long polar wave brings, the highest frequency in any direction is 172 cm⁻¹."], "on_the_method": {"caveats": ["In revPBE+D3, whose gaps are usually too narrow, the least direct gap is only 0.64 eV, so the index and the figures that follow from it may be too large.", "D3's coefficients change steeply with this crystal's size, which may have given it a false cell, energy, modulus or magnetic order."]}}, "run_times": {"this_calculation": ["Our DFT code, revPBE+D3 DFPT Γ-point phonons, permittivity and Born charges with their ground state (6 atoms, 256 k-points, 1,024-point k-mesh for the field's response in a reduced basis, spin-polarised): 21 min on 16 vCPUs (AMD EPYC)."]}}